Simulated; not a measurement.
{"formula": "K5PaTe5", "space_group": "C2/m", "property": "relaxed structure and formation energy", "method": {"name": "r²SCAN+rVV10", "program": "dft", "known_error": "On compounds of Pa to Cm in our tests, with or without rVV10, it missed over 50 measured formation enthalpies by 0.07 to 0.08 eV per atom and 147 volumes by 2.2% on average. Its competing phases and elements may have used any of our builds. Put on one zero, their energies agreed within 0.13 meV per atom in nine of ten, but about one magnetic run in fifty ended in another state."}, "notes": ["A learned potential took the relaxation's first steps, and DFT finished it. No distortion of lower symmetry was looked for, except any that an order of spins or orbitals brings, so the crystal may be unstable against one.", "The values with spin–orbit coupling rest on a further run, with no atom moved. All the others leave it out. With Pa to Cm we haven't tested the coupling's effect on the formation energy against measurement, and it can differ much between functionals and between programs.", "The hull is built from a list of measured and predicted phases of these elements, in the same method. Most of those were relaxed by a learned potential and then loosely by DFT, which in a few left the potential's cell as it was.", "In our tests the cohesive energies of Th to Cm missed by up to 1 eV per atom.", "A label such as K1 counts that element's sites, in the structure's order.", "The formation energy is relative to bcc K, tetragonal Pa and trigonal Te.", "Our list of phases has no other structure of this formula, so none was compared.", "Few compounds of Pa have been made, so a missing competing phase is likelier than usual.", "Protactinium has no stable isotope, so this crystal is radioactive.", "The gap in r²SCAN+rVV10 is typically 20 to 30% too narrow, by our tests.", "With spin–orbit coupling a gap in r²SCAN+rVV10 is usually too narrow, so it needn't be nearer the real one than the gap without."], "structure": {"cell": {"a": 15.93, "b": 6.517, "c": 9.455, "beta": 109.07}, "sites": [["K", "2a", 0, 0, 0], ["K", "4i", 0.3032, 0, 0.1813], ["K", "4i", 0.3244, 0, 0.6545], ["Pa", "2c", 0, 0, 0.5], ["Te", "2d", 0, 0.5, 0.5], ["Te", "4i", 0.1369, 0, 0.3494], ["Te", "4i", 0.1445, 0, 0.8001]], "relaxed_in": "r²SCAN+rVV10", "before_relaxation": {"source": "a calculated one from the Alexandria database", "space_group": "C2/m", "cell": {"a": 16.231, "b": 6.547, "c": 9.598, "beta": 108.56}, "sites": [["K", "2a", 0, 0, 0], ["K", "4i", 0.3027, 0, 0.1818], ["K", "4i", 0.3203, 0, 0.6448], ["Pa", "2c", 0, 0, 0.5], ["Te", "2d", 0, 0.5, 0.5], ["Te", "4i", 0.1334, 0, 0.3456], ["Te", "4i", 0.1421, 0, 0.7945]]}}, "values": {"formation_energy_eV_per_atom": -1.172, "energy_above_hull_meV_per_atom": 56, "cohesive_energy_eV_per_atom": 3.35, "band_gap_eV": 1.3, "gap_is_direct": true, "least_direct_gap_eV": 1.3, "density_g_per_cm3": 3.81, "volume_Å3_per_atom": 42.17, "magnetic_order": "none", "formation_energy_with_spin_orbit_eV_per_atom": -1.177, "band_gap_with_spin_orbit_eV": 1.04, "least_direct_gap_with_spin_orbit_eV": 1.04, "dimensions_of_bonding": 3, "is_polar": false, "nearest_neighbours_Å": {"Pa–Te": 2.97, "K–Te": 3.31}, "neighbours": {"K1": "4 Te (2 at 3.31 and 2 at 3.42 Å) [KTe₄ square, angles 78 to 102°]", "K2": "5 Te at 3.35 to 3.66 Å [KTe₅ square pyramid]", "K3": "5 Te at 3.32 to 3.56 Å [distorted KTe₅ square pyramid]", "Pa": "6 Te (2 at 2.97, 2 at 3.01 and 2 at 3.26 Å) [PaTe₆ octahedron]", "Te1": "2 Pa at 3.26 Å and 4 K (2 at 3.55 and 2 at 3.57 Å)", "Te2 and Te3": "1 Pa at 2.97 to 3.01 Å and 5 K at 3.31 to 3.66 Å"}, "lowest_mixture_of_other_formulas": [{"formula": "K3PaTe4", "space_group": "P2/c", "share_of_atoms": 0.727, "formation_energy_eV_per_atom": -1.236, "structure_is_by_analogy": true}, {"formula": "K2Te", "space_group": "Fm-3m", "share_of_atoms": 0.273, "formation_energy_eV_per_atom": -1.205, "structure_is_from": "the Materials Project"}], "energy_above_that_mixture_meV_per_atom": 56}, "notes_on_the_results": {"notes": ["Through its 6 Te, Pa shares corners with 2 Pa (Pa–Te–Pa 180°). That count leaves out K.", "No moments survive from a start with parallel spins.", "The band gap is direct, at the zone-boundary point k = (0.5, 0.5, 0). Here k is in the reciprocal axes of the conventional cell."]}, "run_times": {"relaxation_and_ground_state": ["The learned potential PET-MAD, first guess at the structure, which DFT may not use (11 atoms): 15 s on 4 vCPUs (AMD EPYC).", "r²SCAN+rVV10 single point, 2 runs (11 atoms): 13 s (15 k-points) and 29 s (30 k-points, spin-polarised) on 4 vCPUs (Intel Xeon).", "r²SCAN+rVV10 relaxation, 2 runs (11 atoms): 23 s (100 k-points, 2 steps) and 45 s (30 k-points, 7 steps) on 16 vCPUs (Intel Xeon).", "r²SCAN+rVV10 single point with band energies, 2 runs (11 atoms, 30 k-points): 13 s (bands at 32 k-points) and 14 s (bands at 74 k-points) on 16 vCPUs (Intel Xeon).", "r²SCAN+rVV10+SOC single point with band energies, 2 runs (11 atoms, 15 k-points): 16 s (bands at 10 k-points) and 19 s (with a search for the band edges over many further k-points) on 16 vCPUs (Intel Xeon).", "Together these used 38 vCPU-minutes."]}}